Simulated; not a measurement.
{"title": "Further dissociation, on bare Rh(111): first SiH₂Cl₂ dissociates at its bond to Cl; and in this step the fragment gives Cl to the face", "sort": "further dissociation", "process": "Steps of this sort occur in chemical vapour and atomic layer deposition. These molecules and this surface are one of many combinations that were calculated for comparison, and need not be a working process.", "equation": "SiH₂Cl* → SiH₂* + Cl*", "notation": "A star marks what is bound to the surface.", "surface": "bare Rh(111), carrying the product of SiH₂Cl₂ → SiH₂Cl* + Cl*. Its Si atom is bonded to three Rh of the face's own", "molecules": ["SiH₂Cl₂, dichlorosilane (DCS)"], "series": [{"series": "on several surfaces: first SiH₂Cl₂ dissociates at its bond to Cl; and in this step the fragment gives Cl to the face", "what_changes": "the surface", "here": "bare Rh(111)"}, {"series": "on bare Rh(111): SiH₂Cl₂ loses one Cl after another, the first as it arrives from the gas", "what_changes": "the number of ligands already lost", "here": 1}], "method": {"slab": "The slab was cut from the bulk crystal, with 4 atomic layers. The lowest 2 are held at the bulk's places. The cell has r²SCAN+rVV10's own lattice constants. For this record DFT relaxed all but the 32 held atoms of the slab's 69 (Rh₆₄SiH₂Cl₂), in a periodic cell of 10.71 by 10.71 Å at 120° (0.99 nm²) that is 22.5 Å high.", "dft": "Plane-wave PAW DFT in our DFT code, with a cutoff of 510 eV (around which the plane waves fade out), a 3×3 mesh of k-points centred on Γ, Gaussian smearing of 0.2 eV and a dipole correction. Structures were converged on r²SCAN+rVV10's own forces, to 0.03 eV/Å unless a doubt says otherwise, by our optimiser, in which a learned potential only chooses the next point. Each energy is then a single point with a search for lower electronic states, magnetic ones included. That search keeps the metal's magnetic order.", "search": "Paths were searched with the potential PET-MAD (PET-MAD-S 1.6, learned from r²SCAN without spin), with D3(BJ) added. From 3 choices of reacting atoms it relaxed 201 poses with the bonds half made, tried to climb from 23 of them to saddles, and drove the bonds from 20 other starts, and found 37 paths, repeats included. The choices were of these sorts: towards a Rh atom bonded to one Cl, nine Rh and one Si; towards a RhH bonded to nine Rh and one Si; towards a Rh atom bonded to nine Rh and one Si. A second learned potential made 151 further searches for saddles. 9 of the lowest paths were then tried in DFT. The record gives one that runs downhill from the gas if there is one, and otherwise the lowest, preferring those without side reactions. Each saddle has a negative curvature in DFT, and was followed down on both sides. A lower path, or another reaction altogether, may exist.", "warnings": "The optimiser's points go through the program's interface for dynamics, which can warn of a trajectory's energy whenever the search jumps to an unrelated structure. A real change of electronic state at a given structure shows against its single point, and is then listed as a doubt."}, "known_errors": ["This sort of step hasn't been checked against measurements. Where 17 of our saddles' energies from the gas were set against experiments, mostly for small molecules on silicon and metals, r²SCAN+rVV10 was off by 0.38 eV on average (70% of their mean size), and too low in 16. On the same structures the error was 0.30 eV (55%) in rev-vdW-DF2, 0.28 eV (51%) in RPBE.", "In 97 random steps of this kind, searched with one potential, a second search with twice the tries found a path more than 0.1 eV lower, or one with no barrier, in 16, where barriers averaged 0.9 eV. Three slower ones hadn't ended, and neither search can find a mechanism that wasn't among its routes.", "On our structures, mostly of non-metals, VASP's single points repeated 133 of r²SCAN+rVV10's barriers to 0.008 eV on average (1% of their mean size), and 159 reaction energies to 0.012 eV (1%). A finer k-mesh moved such values by under 0.01 eV on average (under 1%), and by 0.17 eV at most.", "Energies are electronic ones, extrapolated to no smearing, with no zero-point, thermal or entropy terms and no spin–orbit coupling. They hold for this slab and coverage, and the slab's size wasn't varied for this case."], "doubts": ["Some of these results are doubtful; see the notes after them."], "reacting_bonds": {"site_and_mechanism": "towards a Rh atom bonded to nine Rh and one Si (as the search began, since a pair that it drew together doesn't meet on the path)", "bonds_to_break": ["Si65–Cl68"], "pairs_that_the_search_drew_together": ["Cl68–Rh51"]}, "outcome": "One saddle was found on the path.", "values": [{"quantity": "barrier", "definition": "The energy of the saddle less that of the path's start.", "eV": null, "withheld_because": ["An H atom leaves the Si on this path too, so this isn't the equation's step."]}, {"quantity": "reverse barrier", "definition": "The energy of the saddle less that of the path's end.", "eV": null, "withheld_because": ["An H atom leaves the Si on this path too, so this isn't the equation's step."]}, {"quantity": "reaction energy", "definition": "The energy of the path's end less that of the surface before the step. It's negative where the step releases energy. The product is the minimum in which this path ends, and may not be the lowest.", "eV": null, "withheld_because": ["An H atom leaves the Si on this path too, so this isn't the equation's step."]}], "notes": ["A separate search over sites and conformers found no product of this equation alone that lies more than 0.05 eV below this path's.", "No rate is given, since the barrier or the vibrations that were calculated don't support one.", "In rev-vdW-DF2 the atoms' moments differ much from r²SCAN+rVV10's in the surface before the step, the path's start, the saddle and the path's end.", "In RPBE the atoms' moments differ much from r²SCAN+rVV10's in the surface before the step, the path's start, the saddle and the path's end."], "states": {"about": "All of these are r²SCAN+rVV10's, unless a key names another method. An atom's number is its place in the cell, and a bonded neighbour is any atom within about 1.3 times the sum of the covalent radii, which at a saddle can be a mere contact. Energies count from the surface before the step, with any arriving gas far away. An imaginary wavenumber is from DFT's curvature along a direction that the optimiser's model gave, so its size is a lower limit. Stiff vibrations are the harmonic ones above 1300 cm⁻¹, of the atoms around the reacting bonds alone. Atoms' moments are Hirshfeld's. A d band's centre is taken from 10 eV below the Fermi level to 5 eV above. The dipole is the whole cell's, and is positive where its positive end is on top.", "in_order": [{"state": "the surface before the step", "is": "a minimum", "energy_eV": 0.0, "lengths_Å": {"Si65–Cl68": 2.18, "Cl68–Rh51": 3.68}, "stiff_vibrations_per_cm": [1952, 2193], "bonded_neighbours_Å": {"Rh51": "Si65 2.26, 9 Rh at 2.61 to 2.78", "Si65": "H67 1.48, Cl68 2.18, Rh51 2.26, Rh63 2.29", "Cl68": "Si65 2.18, Rh52 2.51"}, "bader_charges_e": {"Rh51": -0.46, "Si65": 2.15, "Cl68": -0.68}, "moments_muB": {"cell": 1.66, "Rh51": -0.12, "Si65": 0.0, "Cl68": -0.01}, "work_function_eV": 5.01, "d_band_centres_from_the_fermi_level_eV": {"Rh51": -2.23}, "cell's_moment_by_method_muB": {"r²SCAN+rVV10": 1.7, "rev-vdW-DF2": 0.0, "RPBE": 0.0}, "dipole_e_Å": 0.12}, {"state": "the path's start", "is": "a minimum", "energy_eV": -0.05, "lengths_Å": {"Si65–Cl68": 2.2, "Cl68–Rh51": 3.62}, "stiff_vibrations_per_cm": [2180], "bonded_neighbours_Å": {"Rh51": "Si65 2.27, 9 Rh at 2.65 to 2.76", "Si65": "H67 1.49, Cl68 2.20, Rh52 2.27, Rh51 2.27, Rh63 2.99", "Cl68": "Si65 2.20, Rh56 2.49"}, "bader_charges_e": {"Rh51": -0.43, "Si65": 2.0, "Cl68": -0.66}, "moments_muB": {"cell": 1.75, "Rh51": -0.13, "Si65": 0.01, "Cl68": 0.0}, "work_function_eV": 5.1, "dipole_e_Å": 0.07, "other_bonds_since_the_reactants": "Rh52–Si65, Rh56–Cl68, Rh58–H66 and Rh59–H66 formed, and Rh52–Cl68 and Rh63–Si65 parted"}, {"state": "the saddle", "is": "a saddle", "energy_eV": 0.03, "lengths_Å": {"Si65–Cl68": 2.69, "Cl68–Rh51": 3.45}, "imaginary_wavenumber_per_cm": 93, "stiff_vibrations_per_cm": [1334, 2191], "bonded_neighbours_Å": {"Rh51": "Si65 2.29, 9 Rh at 2.62 to 2.81", "Si65": "H67 1.49, Rh51 2.29, Rh52 2.29, Rh63 2.38, Cl68 2.69", "Cl68": "Rh56 2.34, Si65 2.69"}, "bader_charges_e": {"Rh51": -0.35, "Si65": 1.74, "Cl68": -0.49}, "moments_muB": {"cell": 2.12, "Rh51": -0.13, "Si65": 0.01, "Cl68": 0.0}, "work_function_eV": 5.28, "dipole_e_Å": -0.03, "other_bonds_since_the_reactants": "Rh52–Si65, Rh56–Cl68, Rh58–H66 and Rh59–H66 formed, and Rh52–Cl68 parted"}, {"state": "the path's end", "is": "a minimum", "energy_eV": -0.58, "lengths_Å": {"Si65–Cl68": 4.09, "Cl68–Rh51": 4.55}, "stiff_vibrations_per_cm": [1381, 2157], "bonded_neighbours_Å": {"Rh51": "Si65 2.29, 9 Rh at 2.60 to 2.80", "Si65": "H67 1.49, Rh52 2.28, Rh63 2.28, Rh51 2.29", "Cl68": "Rh57 2.42, Rh53 2.44, Rh56 2.45"}, "bader_charges_e": {"Rh51": -0.37, "Si65": 1.73, "Cl68": -0.42}, "moments_muB": {"cell": 2.95, "Rh51": -0.13, "Si65": 0.02, "Cl68": -0.01}, "work_function_eV": 5.03, "dipole_e_Å": 0.11, "other_bonds_since_the_reactants": "Rh52–Si65, Rh53–Cl68, Rh56–Cl68, Rh57–Cl68, Rh58–H66 and Rh59–H66 formed, and Rh52–Cl68 parted"}]}, "structures": {"about": "Positions in Å of the reacting groups and the atoms that hold them, with the vacuum along +z. The slab is periodic in its plane, so two bonded atoms may be printed a cell apart. The minima and saddles are r²SCAN+rVV10's.", "the path's start": "Rh51 2.69 1.51 12.55; Rh52 1.31 3.90 12.55; Rh53 2.68 6.20 12.49; Rh56 4.04 3.89 12.58; Rh57 5.37 6.19 12.49; Rh63 0.04 1.56 12.55; Si65 2.10 2.76 14.35; H67 1.50 2.43 15.67; Cl68 3.89 3.82 15.06", "the saddle": "Rh51 2.71 1.50 12.53; Rh52 1.32 3.93 12.53; Rh53 2.68 6.20 12.49; Rh56 4.02 3.88 12.58; Rh57 5.37 6.19 12.49; Rh63 0.02 1.55 12.60; Si65 1.51 2.43 14.24; H67 1.30 2.31 15.70; Cl68 3.73 3.79 14.90", "the path's end": "Rh51 2.73 1.50 12.55; Rh52 1.32 3.92 12.54; Rh53 2.65 6.21 12.53; Rh56 4.03 3.85 12.53; Rh57 5.40 6.21 12.52; Rh63 -0.01 1.53 12.59; Si65 1.39 2.35 14.20; H67 1.41 2.38 15.69; Cl68 4.05 5.46 14.38"}, "notes_on_the_results": {"doubts": ["The prepared surface is metastable. In r²SCAN+rVV10 the step before also gave a product 0.18 eV lower, in which a further proton or ligand had moved.", "In r²SCAN+rVV10 this slab is slightly lower with weak magnetic moments, which are probably an artefact of the functional."]}, "run_times": ["search for the lowest product with the learned potential PET-MAD and D3(BJ), 2 runs (69 atoms): 221 to 301 s each on 16 vCPUs (AMD EPYC, Intel Xeon).", "first guesses at the step's saddles with the learned potential PET-MAD and D3(BJ), 2 runs (69 atoms): 143 to 223 s each on 16 vCPUs (AMD EPYC, Intel Xeon).", "relaxations with a learned potential, and not DFT, 2 runs (69 atoms): 23 to 38 s each on one shared H100.", "checks of the proposed structures with the learned potential PET-MAD and D3(BJ), 3 runs (69 atoms): 15 to 91 s each on 8 vCPUs (AMD EPYC, Intel Xeon).", "r²SCAN+rVV10 relaxation in our DFT code, with the learned potential PET-MAD choosing the steps, 9 runs (64 to 69 atoms): 109 to 1,240 s each on 16 vCPUs (AMD EPYC, AMD EPYC 9755, Intel Xeon).", "r²SCAN+rVV10 single point in our DFT code, with a search for lower electronic states, 12 runs (64 to 69 atoms): 333 to 1,933 s each on 16 vCPUs (AMD EPYC, Intel Xeon).", "r²SCAN+rVV10 relaxation of a molecule in our DFT code, with the learned potential PET-MAD choosing the steps (5 atoms): 16 s on 8 vCPUs (AMD EPYC).", "r²SCAN+rVV10 single point of a molecule in our DFT code, with a search for lower electronic states (5 atoms): 19 s on 8 vCPUs (AMD EPYC).", "search for the step's paths with the learned potential PET-MAD and D3(BJ) (69 atoms): 1,559 s on 16 vCPUs (AMD EPYC).", "searches for saddles and their ends with a learned potential, and not DFT, 3 runs (69 atoms): 10 to 42 s each on one shared H100.", "turning groups about their bonds, with no energies: 2 s on 4 vCPUs (AMD EPYC).", "r²SCAN+rVV10 search for saddles and their ends in our DFT code, with the learned potential PET-MAD choosing the steps (69 atoms): 6,888 s on 16 vCPUs (AMD EPYC).", "rev-vdW-DF2 single point in our DFT code, with a search for lower electronic states (69 atoms): 225 s on 16 vCPUs (Intel Xeon).", "RPBE single point in our DFT code, with a search for lower electronic states (69 atoms): 149 s on 16 vCPUs (AMD EPYC).", "rev-vdW-DF2 single points on 3 structures in our DFT code, with a search for lower electronic states (69 atoms): 1,131 s on 16 vCPUs (Intel Xeon).", "RPBE single points on 3 structures in our DFT code, with a search for lower electronic states (69 atoms): 1,152 s on 16 vCPUs (Intel Xeon).", "r²SCAN+rVV10 force constants by finite differences in our DFT code, 4 runs (69 atoms): 1,731 to 4,400 s each on 16 vCPUs (AMD EPYC, Intel Xeon)."]}